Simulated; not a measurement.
{"formula": "Y4GeAs3", "space_group": "Pm-3m", "property": "relaxed structure and formation energy", "method": {"name": "r²SCAN", "program": "dft", "known_error": "On compounds other than oxides and halides in our tests, it missed measured formation enthalpies by 0.06 eV per atom and volumes by 1.6% on average. Its competing phases and elements may have used any of our builds. Put on one zero, their energies agreed within 0.13 meV per atom in nine of ten, but about one magnetic run in fifty ended in another state."}, "notes": ["A learned potential took the relaxation's first steps, and DFT finished it. No distortion of lower symmetry was looked for, except any that an order of spins or orbitals brings, so the crystal may be unstable against one.", "The hull is built from a list of measured and predicted phases of these elements, in the same method. Most of those were relaxed by a learned potential and then loosely by DFT, which in a few left the potential's cell as it was.", "In our tests the cohesive energies of 22 transition metals missed by 0.4 eV per atom on average, and a compound carries its elements' errors in proportion.", "The states at the Fermi level are averaged over about 0.1 eV.", "A label such as Y1 counts that element's sites, in the structure's order.", "Our list of phases has no other structure of this formula, so none was compared."], "structure": {"cell": {"a": 5.835}, "sites": [["Y", "1a", 0, 0, 0], ["Y", "3c", 0, 0.5, 0.5], ["Ge", "1b", 0.5, 0.5, 0.5], ["As", "3d", 0.5, 0, 0]], "relaxed_in": "r²SCAN", "before_relaxation": {"source": "a calculated one from the Alexandria database", "space_group": "Pm-3m", "cell": {"a": 5.846}, "sites": [["Y", "1a", 0, 0, 0], ["Y", "3c", 0, 0.5, 0.5], ["Ge", "1b", 0.5, 0.5, 0.5], ["As", "3d", 0.5, 0, 0]]}}, "values": {"formation_energy_eV_per_atom": -1.546, "energy_above_hull_meV_per_atom": 60, "cohesive_energy_eV_per_atom": 5.17, "band_gap_eV": 0.0, "states_at_fermi_level_per_eV_per_atom": 0.27, "unenhanced_sommerfeld_coefficient_mJ_per_K2_per_mol_of_atoms": 0.64, "density_g_per_cm3": 5.46, "volume_Å3_per_atom": 24.84, "magnetic_order": "none", "dimensions_of_bonding": 3, "is_polar": false, "nearest_neighbours_Å": {"Y–As": 2.92, "Y–Ge": 2.92}, "neighbours": {"Y1": "6 As at 2.92 Å [YAs₆ octahedron]", "Y2": "2 Ge at 2.92 Å and 4 As at 2.92 Å", "Ge": "6 Y at 2.92 Å [octahedron]", "As": "6 Y at 2.92 Å"}, "lowest_mixture_of_other_formulas": [{"formula": "YAs", "space_group": "Fm-3m", "share_of_atoms": 0.75, "formation_energy_eV_per_atom": -1.816, "structure_is_from": "the Materials Project"}, {"formula": "YGe", "space_group": "Cmcm", "share_of_atoms": 0.25, "formation_energy_eV_per_atom": -0.977, "structure_is_from": "the Materials Project"}], "energy_above_that_mixture_meV_per_atom": 60}, "notes_on_the_results": {"notes": ["Through its 6 As, Y1 shares edges with 12 Y, and corners with 6 Y (Y–As–Y 180°). Through its 4 As, Y2 shares edges with 4 Y, and corners with 12 Y (Y–As–Y 90 to 180°). That count leaves out Ge.", "The formation energy is relative to hcp Y (ferromagnetic in r²SCAN, unlike the real metal; the moments lower that metal by about 40 meV per Y atom), diamond Ge and black As (not its usual form).", "No lower state came from starting with parallel or opposed spins."]}, "run_times": {"relaxation_and_ground_state": ["The learned potential PET-MAD, first guess at the structure, which DFT may not use (8 atoms): 12 s on 4 vCPUs (AMD EPYC).", "r²SCAN single point, 7 runs: from 5 s (8 atoms, 54 k-points, spin-polarised) to 21 s (16 atoms, 128 k-points, spin-polarised, light settings) on 4 vCPUs (AMD EPYC), summing to 76 s.", "r²SCAN single point (16 atoms, 128 k-points, spin-polarised, light settings): 13 s on 16 vCPUs (AMD EPYC).", "r²SCAN relaxation (8 atoms, 256 k-points, 4 steps): 16 s on 4 vCPUs (AMD EPYC).", "r²SCAN single point with band energies (8 atoms, 256 k-points, bands at 72 k-points): 15 s on 4 vCPUs (AMD EPYC).", "Together these used 11 vCPU-minutes."]}}